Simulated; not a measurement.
{"formula": "Mg3MoO6", "space_group": "R-3", "property": "effective masses", "method": {"name": "r²SCAN without spin–orbit coupling or phonons, as the bare bands' conductivity masses, averaged over each edge's carriers at 300 K", "program": "The DFT code and BoltzTraP2 26.3.1"}, "notes": ["A carrier's mass is the harmonic mean over directions.", "The distance to the next band is the least at one k-point, among the states within 0.1 eV of the edge.", "Coordinates of k are in the reciprocal axes of the conventional cell.", "The remaining notes are on the crystal's structure and ground state.", "The gap in r²SCAN is typically 20 to 30% too narrow, by our tests."], "caution": "Some of these results are doubtful; see the notes after them.", "values": {"electron_mass_mₑ": 3.4, "electron_masses_by_direction_mₑ": {"in the ab plane": 3.7, "along c": 3.0}, "electron_density_of_states_mass_mₑ": 8.7, "effective_density_of_conduction_states_at_300_K_per_cm3": 6.4e+20, "conduction_bottom_at": "zone-boundary point k = (0.5, 0.5, 0)", "distance_to_the_next_conduction_band_eV": 0.0, "hole_mass_mₑ": 6.7, "hole_masses_by_direction_mₑ": {"in the ab plane": 7.5, "along c": 5.5}, "hole_density_of_states_mass_mₑ": 9.1, "effective_density_of_valence_states_at_300_K_per_cm3": 6.9e+20, "valence_top_at": "zone-boundary point k = (0, 1, 0.5)", "distance_to_the_next_valence_band_eV": 0.12}, "structure": {"cell": {"a": 8.607, "c": 10.115}, "sites": [["Mg", "18f", 0.0429, 0.2701, 0.2063], ["Mo", "3a", 0, 0, 0], ["Mo", "3b", 0, 0, 0.5], ["O", "18f", 0.0214, 0.1865, 0.8861], ["O", "18f", 0.0241, 0.1975, 0.3971]], "relaxed_in": "r²SCAN", "starting_structure": "a calculated one from the Alexandria database"}, "ground_state": {"method": "r²SCAN", "program": "dft", "energy_above_hull_meV_per_atom": 61, "magnetic_order": "none"}, "notes_on_the_results": {"notes": ["The remaining notes are on the crystal's structure and ground state.", "Another structure of this formula, one from Alexandria in space group R3, lies 17 meV per atom below the crystal."], "on_the_method": {"known_error": "We have no test on bands as narrow as its electrons' and holes', whose masses depend strongly on the functional, and whose real carriers often hop as small polarons."}}, "run_times": {"this_property": ["r²SCAN single point with band energies, 5 runs (20 atoms, 54 k-points): from 7 s (bands at 46 k-points) to 20 s (bands at 320 k-points) on 16 vCPUs (AMD EPYC), summing to 73 s.", "BoltzTraP2, band interpolation and Boltzmann transport (20 atoms, 12 bands, 562 irreducible k-points): 8 s on 4 vCPUs (AMD EPYC).", "Together these used 20 vCPU-minutes."]}}